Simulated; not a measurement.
{"formula": "RuGe", "space_group": "P2_13", "property": "a structure, formation energy and energy above competing phases from up to four learned potentials", "method": {"name": "a look by learned potentials, starting from the crystal as relaxed in r²SCAN", "program": "UPET 0.3.1; MACE 0.3.16; ASE 3.30", "run_in": "the learned potential PET-MAD", "as_run": ["Learned potentials relaxed the crystal again, with its symmetry kept, so the structure and all values here come from their relaxations and not from DFT's. They give no moments and no gap. This is PET-MAD's structure."], "in_general": "Up to four learned potentials, and not DFT, relax the crystal, its elements and its likeliest competing phases: PET-MAD 1.6 and PET-OMATPES, which learned r²SCAN, and PET-OMat and MACE-MPA-0, which learned PBE. The first that suits it gives the values. None has dispersion or tells magnetic orders apart. For nine in ten dense, nonmagnetic crystals, volume was within 1% of r²SCAN's, and energy above competing phases within 25 meV per atom. ASE relaxes each structure, and our own scripts compare their energies. A gas is taken as a solid, with a fixed correction to r²SCAN's gas in the potentials that learned that functional."}, "notes": ["potential | learned from | space group | volume (Å³ per atom) | formation energy (eV per atom) | height above the lowest mixture (meV per atom)", "Fixed settings of the potentials' relaxations of a crystal and its competing phases, unless a run says otherwise: BFGS moves the atoms and the cell together, in steps of up to 0.15 Å, until the forces are under 0.003 eV/Å or ten energies in a row lie within 0.04 meV per atom. It stops after 300 steps, or fewer in a cell of over 20 atoms, and has then settled only if its energy moved by under 2 meV per atom in the last fifth of those steps."], "values": {"volume_in_a_learned_potential_at_its_own_relaxed_structure_in_Å³_per_atom": 14.44, "formation_energy_in_a_learned_potential_at_its_own_relaxed_structures_in_eV_per_atom": -0.264, "energy_above_competing_phases_in_a_learned_potential_at_its_own_relaxed_structures_in_meV_per_atom": 5}, "structure": {"cell": {"a": 4.854}, "sites": [["Ru", "4a", 0.3727, 0.3727, 0.3727], ["Ge", "4a", 0.6639, 0.6639, 0.6639]], "relaxed_in": "r²SCAN", "starting_structure": "a calculated one from the Materials Project"}, "notes_on_the_results": {"notes": ["Learned potentials relaxed the crystal again, with its symmetry kept, so the structure and all values here come from their relaxations and not from DFT's. They give no moments and no gap. This is PET-MAD's structure.", "Relaxed RuGe: space group P2_13, 8 atoms in the primitive cell, 14.44 Å³ per atom, 9.99 g/cm³", "{\"group\": \"P2_13\", \"cell\": {\"a\": 4.87}, \"sites\": [[\"Ru\", \"4a\", 0.3743, 0.3743, 0.3743], [\"Ge\", \"4a\", 0.6626, 0.6626, 0.6626]]}", "Neighbours: Ru has 7 Ge (1 at 2.43, 3 at 2.49 and 3 at 2.82 Å) and 6 Ru at 2.98 Å. Ge has 7 Ru (1 at 2.43, 3 at 2.49 and 3 at 2.82 Å). The shortest Ge–Ge distance is 3.03 Å.", "PET-MAD | r²SCAN | P2_13 | 14.44 | −0.264 | 5", "PET-OMATPES | r²SCAN | P2_13 | 14.32 | −0.283 | −14", "PET-OMat | PBE | P2_13 | 14.62 | −0.250 | 4", "MACE-MPA-0 | PBE | P2_13 | 14.63 | −0.290 | −8", "Each potential's energies are on its own scale. It relaxed the elements too, and the listed phases that were likeliest to compete: 2 compounds of other formulas. In PET-MAD the energy above these competing phases is 5 meV per atom, which is the height above the mixture.", "In PET-MAD, PET-OMATPES and MACE-MPA-0, the lowest mixture is 83% Ru₂Ge₃ (from the Materials Project, space group Pbcn) and 17% elemental Ru (space group P6_3/mmc), by atoms. In PET-OMat, it is 83% Ru₂Ge₃ (from the Materials Project, space group Pcca, relaxed from Pbcn) and 17% elemental Ru (space group P6_3/mmc), by atoms.", "Relaxing the crystal took 5 steps in PET-MAD, 5 steps in PET-OMATPES (from PET-MAD's result), 6 steps in PET-OMat and 7 steps in MACE-MPA-0."]}, "run_times": {"this_calculation": ["The learned potentials MACE-MPA-0, PET-MAD, PET-OMat and PET-OMATPES, relaxation in each, 7 runs: from 15 s (8 atoms) to 77 s (40 atoms) on 4 vCPUs, summing to 3.8 min."]}}